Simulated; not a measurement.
{"formula": "ScPd2Sn2", "space_group": "Pmmn", "property": "surface energy and work function", "of": {"face": "(0 0 1)", "terminations": ["half a plane of Pd, with ScSn at 1.51 Å, Pd at 3.03 Å and Pd at 3.19 Å beneath it as cut", "half a plane of Pd, with 2 Sn at 1.59 Å beneath it as cut"]}, "method": {"name": "r²SCAN on a slab", "program": "dft", "known_error": "In our r²SCAN tests, work functions were 0.2 eV too low on average and up to 0.7 (37 faces of 16 crystals), and five elements' mean surface energies within 21% of measurement; compounds' are untested."}, "notes": ["The surface stress is rough: in our test on one face of a metal, it went from 0.8 to 1.9 N/m with the mesh and the thickness.", "The cut leaves half of one plane on each side, and a face that ends in a whole plane can have very different values.", "The slab's two sides differ, so its energy and stress are their means, and any pair of numbers is in the order of the terminations.", "The slab is bare and stoichiometric. A learned potential (PET-OMat) chose its cut and starting positions, from which r²SCAN relaxed it, with its middle held. A reconstruction may have been missed, and no other thickness was tried.", "The values leave out spin–orbit coupling."], "structure": {"origin_choice": 2, "cell": {"a": 4.6, "b": 4.686, "c": 9.406}, "sites": [["Sc", "2a", 0.25, 0.25, 0.1736], ["Pd", "2b", 0.25, 0.75, 0.3307], ["Pd", "2b", 0.25, 0.75, 0.9914], ["Sn", "2a", 0.25, 0.25, 0.5023], ["Sn", "2a", 0.25, 0.25, 0.8334]], "relaxed_in": "r²SCAN", "starting_structure": "a calculated one from the Alexandria database", "slab": {"atoms": 40, "thickness_A": 18.8, "surface_cell": {"a": 6.57, "b": 6.57, "gamma": 88.9}}}, "values": {"mean_surface_energy_J_per_m2": 1.07, "work_function_eV": [4.07, 4.68], "mean_tensile_surface_stress_averaged_over_directions_N_per_m": 2.0, "outer_atoms_move_out_from_slab_middle_A": [{"Pd": -0.2}, {"Pd": -0.45}]}, "ground_state": {"method": "r²SCAN", "program": "dft", "energy_above_hull_meV_per_atom": 12, "magnetic_order": "none"}, "notes_on_the_results": {"notes": ["The cut breaks 13.9 Pd–Sn (2.77 to 2.85 Å), 4.6 Sc–Pd (2.77 Å), 4.6 Sc–Sn (3.09 Å), 4.6 Sn–Sn (3.11 Å) and 2.3 Pd–Pd (3.19 Å) bonds per nm², for the two new faces together.", "Another cut of this face gives 1.07 J/m², as the mean of its two sides.", "Another cut of this face gives 1.09 J/m²."]}, "run_times": {"this_property": ["The learned potential PET-OMat, first guess at the structure, which DFT may not use (10 atoms): 8 s on 4 vCPUs (Intel Xeon).", "The learned potential PET-OMat, screening and relaxations of candidate slabs, 4 runs (at most 112 atoms): from 29 s (1 face) to 3.6 min (13 faces) on 16 vCPUs, summing to 5.5 min.", "r²SCAN relaxation in a fixed cell, 5 runs (cell with vacuum): from 27 s (20 atoms, 64 k-points, 4 steps) to 62 s (40 atoms, 32 k-points, 6 steps) on 16 vCPUs (AMD EPYC), summing to 3.5 min.", "r²SCAN single point, 10 runs: from 14 s (10 atoms, 1,008 k-points) to 69 s (20 atoms, 567 k-points) on 16 vCPUs, summing to 6.7 min.", "Together these used 4.2 vCPU-hours.", "These runs were for 5 cuts of its faces together."]}}